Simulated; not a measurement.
{"guest": "N", "face": "Rh(111)", "about": "N in place of Rh, from the face inwards. That bears on whether it gathers at the face of a growing film of Rh, or is buried in it. The face was cut from the crystal with a = 3.81 Å. In r²SCAN+rVV10 a thinner clean slab has a lower magnetic state, which isn't used.", "method": "Plane-wave PAW DFT in VASP 6.6.1, with its usual datasets at 450 eV. rev-vdW-DF2 made the structures, from the proposals of the learned potential PET-MAD. RPBE, BEEF-vdW and r²SCAN+rVV10 are single points on those, with all lengths scaled to each one's own lattice. The face is an ideal one, in a small cell with no other defect, and energies are electronic unless they say otherwise. The slab is Rh54, 10.9 Å thick with its lowest 18 atoms held, in a cell of 0.56 nm² by 24.5 Å. Its k-mesh is 3×3 for structures and 4×4 shifted for energies, which are extrapolated from a Gaussian smearing of 0.2 eV, and have a dipole correction. The slab's runs have no spin, and each state was tested for a magnet from one start in rev-vdW-DF2. Against rev-vdW-DF2's, lengths are +1.2% in RPBE, +1.2% in BEEF-vdW, -0.3% in r²SCAN+rVV10. The guest is counted from NH3 less 3/2 H2, in the gas, and the atom that it replaces from solid Rh.", "search": "One Rh atom was replaced in each of 3 of its planes. At each site, PET-MAD relaxed 32 starts up to 1.5 Å off the site, and DFT the lowest one or two that stayed within 2.4 Å of it and left the other atoms on theirs. Any structure in which whole planes of the film had slid was set aside, even if lower, since these values are for the unfaulted film. The guest may be lower between the atoms, on top of the face, or where a neighbour has filled the site, none of which is sought here, and nor is any barrier.", "known_errors": ["Our check against measurements, mostly quoted ones, had only lone atoms in pure metals, with no halogen and only two on a lattice site. It added the interstitials' zero-point energies. For the deepest H's energy against the enthalpy of solution in the bulk, in 14 cases (H), rev-vdW-DF2 was off by a mean 0.11 eV (24% of their mean size), and by 21% in the changes between them, which met our mark. The first figure is 42% in RPBE, 52% in BEEF-vdW and 23% in r²SCAN+rVV10. For the face's state against the deepest, beside the enthalpy of segregation, in 15 cases (C, S, Si and H), rev-vdW-DF2 was off by a mean 0.29 eV (23% of their mean size), and by 56% in the changes between them, which missed our mark. The first figure is 25% in RPBE, 25% in BEEF-vdW and 30% in r²SCAN+rVV10. Those on a lattice site were off by 0.70 eV (50%) and 0.75 eV (79%), against measurements that we had marked beforehand as weak.", "In random samples, the differences between a case's states and tops moved by a mean 0.01 eV (1% of their mean size) and at most 0.10 eV, in 174 cases, with two more k-points each way in rev-vdW-DF2. Lone atoms' formation energies then moved by a mean 0.01 eV (1% of their mean size) and at most 0.14 eV, in 171 cases. The Bader charges' grid wasn't tested.", "Our DFT code, a second code with its own datasets, differed on the energies between states and tops by a mean 0.02 eV (1% of their mean size) and at most 0.14 eV, in 122 cases, and in r²SCAN+rVV10 by a mean 0.02 eV (1% of their mean size) and at most 0.15 eV, in 122 cases. It didn't repeat the formation energies.", "On lattice sites, a larger slab moved those differences in rev-vdW-DF2 by a mean 0.11 eV (13% of their mean size) and at most 0.53 eV, in 18 cases, and the formation energies by a mean 0.09 eV (5% of their mean size) and at most 0.59 eV, in 20 cases.", "Between the atoms, a larger slab moved those differences in rev-vdW-DF2 by a mean 0.08 eV (4% of their mean size) and at most 0.37 eV, in 9 cases, and the formation energies by a mean 0.05 eV (4% of their mean size) and at most 0.20 eV, in 9 cases.", "With three times the starts, on the same potential, 1 of 119 states and 1 of 15 tops were new or over 0.05 eV lower."], "sites": [{"site_under_the_outermost_atoms_Å": 0.0, "the_guest_lies": "beside or over the vacancy, rather than in it", "formation_energy_eV": {"rev-vdW-DF2": 2.1, "RPBE": 2.23, "BEEF-vdW": 2.08, "r²SCAN+rVV10": 2.26, "range": "0.18 eV, 8% of their mean size", "signs": "agree"}, "energy_over_that_at_4.3_Å_eV": {"rev-vdW-DF2": -1.61, "RPBE": -1.65, "BEEF-vdW": -1.66, "r²SCAN+rVV10": -1.64, "range": "0.05 eV, 3% of their mean size", "signs": "agree"}, "in_rev-vdW-DF2": {"move_off_the_site_Å": 2.2, "height_over_the_clean_face's_outermost_atoms_Å": 1.13, "nearest_neighbours_Å": {"Rh": [1.8, 1.8]}, "bader_charge_e": -0.57, "largest_move_of_a_film_atom_Å": 0.1, "it_and_its_neighbours_Å": "N 0.00 0.00 1.13; Rh -0.29 1.44 0.08; Rh 1.10 -0.97 0.08"}}, {"site_under_the_outermost_atoms_Å": 2.2, "the_guest_lies": "beside or over the vacancy, rather than in it", "formation_energy_eV": {"rev-vdW-DF2": 3.0, "RPBE": 3.2, "BEEF-vdW": 3.07, "r²SCAN+rVV10": 3.09, "range": "0.20 eV, 6% of their mean size", "signs": "agree"}, "energy_over_that_at_4.3_Å_eV": {"rev-vdW-DF2": -0.72, "RPBE": -0.68, "BEEF-vdW": -0.67, "r²SCAN+rVV10": -0.81, "range": "0.14 eV, 19% of their mean size", "signs": "agree"}, "in_rev-vdW-DF2": {"move_off_the_site_Å": 2.03, "height_over_the_clean_face's_outermost_atoms_Å": -0.9, "nearest_neighbours_Å": {"Rh": [1.92, 1.95, 1.95, 2.03, 2.03]}, "bader_charge_e": -0.76, "largest_move_of_a_film_atom_Å": 0.19, "it_and_its_neighbours_Å": "N 0.00 0.00 -0.90; Rh 1.39 0.80 0.16; Rh -0.08 -1.69 0.06; Rh -1.51 0.78 0.06; Rh 1.32 -0.83 -2.19; Rh -0.06 1.56 -2.19"}}, {"site_under_the_outermost_atoms_Å": 4.3, "the_guest_lies": "beside or over the vacancy, rather than in it", "formation_energy_eV": {"rev-vdW-DF2": 3.71, "RPBE": 3.88, "BEEF-vdW": 3.74, "r²SCAN+rVV10": 3.9, "range": "0.19 eV, 5% of their mean size", "signs": "agree"}, "in_rev-vdW-DF2": {"move_off_the_site_Å": 1.86, "height_over_the_clean_face's_outermost_atoms_Å": -5.38, "nearest_neighbours_Å": {"Rh": [1.98, 1.98, 1.99, 1.99, 1.99]}, "bader_charge_e": -0.77, "largest_move_of_a_film_atom_Å": 0.1, "it_and_its_neighbours_Å": "N 0.00 0.00 -5.38; Rh -1.40 0.83 -4.26; Rh 1.40 0.83 -4.26; Rh 1.39 -0.81 -6.55; Rh -1.39 -0.81 -6.55; Rh 0.00 1.61 -6.55"}}], "doubts": ["Some of these results are doubtful; see the notes after them."], "notes_on_the_results": {"doubts": ["The state at 0.0 Å isn't the lowest that was found. A structure with the guest over 2.4 Å from the site lies 0.67 eV lower, in rev-vdW-DF2 on the structures' mesh, and such structures weren't sought for themselves."]}, "run_times": ["rev-vdW-DF2 single points on a crystal at several volumes in VASP (1 atoms): 361 s on 16 vCPUs (AMD EPYC).", "RPBE single points on a crystal at several volumes in VASP (1 atoms): 28 s on 16 vCPUs (Intel Xeon).", "BEEF-vdW single points on a crystal at several volumes in VASP (1 atoms): 242 s on 16 vCPUs (Intel Xeon).", "r²SCAN+rVV10 single points on a crystal at several volumes in VASP (1 atoms): 82 s on 16 vCPUs (AMD EPYC).", "a search with the learned potential PET-MAD, 4 runs (54 atoms): 54 to 68 s each on 16 vCPUs (AMD EPYC).", "rev-vdW-DF2 relaxation of a slab in VASP, with the learned potential PET-MAD choosing the steps, 8 runs (54 atoms): 788 to 1,322 s each on 16 vCPUs (AMD EPYC, Intel Xeon).", "rev-vdW-DF2 single point on a slab in VASP, with Bader's charges by critic2, 5 runs (54 atoms): 918 to 1,292 s each on 16 vCPUs (AMD EPYC, Intel Xeon).", "RPBE, BEEF-vdW and r²SCAN+rVV10 single points on a slab in VASP, 4 runs (54 atoms): 2,144 to 3,932 s each on 16 vCPUs (AMD EPYC, Intel Xeon).", "rev-vdW-DF2 test for spin in VASP, 4 runs (54 atoms): 2,366 to 7,492 s each on 16 vCPUs (AMD EPYC).", "rev-vdW-DF2 relaxation of a molecule, and its single points in four functionals, in VASP, 2 runs (2 to 4 atoms): 132 to 197 s each on 16 vCPUs (AMD EPYC, Intel Xeon)."]}